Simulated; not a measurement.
{"property": "formation energy and charge levels of a defect in a 2D semiconductor or insulator", "host": "monolayer MoTe₂ (2H)", "formula": "MoTe2", "defect": "Nb on a site of Mo beside N on a site of Te", "symbol": "Nb_Mo–N_Te", "series": ["Atoms on a site of Mo, beside N on a site of Te, in monolayer MoTe₂, with what is put in changing", "Monolayers with Nb on the site of a cation beside N on the site of an anion, with the host changing"], "method": "Plane-wave PAW DFT in our DFT code, on a free-standing monolayer that repeats only in its plane, with no symmetry and no vibrations. r²SCAN+rVV10 made 63 rough relaxations in a cell of 36 sites at one k-point, from different sites, remade bonds, random moves and net spins, and from the lowest neutral shapes among 120 relaxations in a learned potential. The search had no starts from the learned potential PET-MAD. In 3,051 other cases its starts gave a neutral form over 0.1 eV (4% of a typical gap) below the other first starts' in 1.0%, and such a form of another defect in 2.4%. That test covered only neutral states. r²SCAN+rVV10 relaxed the lowest few at each charge in the main cell of 108 sites at Γ, and HSE06, which has no dispersion here, relaxed the lowest few of those, and each charge's shape at the next. r²SCAN+rVV10 also tried HSE06's lowest. rev-vdW-DF2 relaxed only r²SCAN+rVV10's lowest, or failing that HSE06's. Each of these three functionals has its own lattice, which is held. Forces were brought under 0.025 eV/Å. The charges from −2 to +2 were tried. The screened hybrid is a single point on HSE06's structure. It is r²SCAN with a share of exact exchange that follows the sheet's calculated screening, from 5% at short range to 100% at long range. Spin–orbit coupling is only in the values that name it, which are single points with any moment along the normal. Each listed charge's lowest state in the main cell was tested by our DFT code's search for lower electronic states. A charged cell is corrected to a lone defect by our own form of the dielectric-slab correction (after Komsa and others, Phys. Rev. X 4, 031044), with r²SCAN+rVV10's static polarisabilities and the far atoms' potentials.", "lab_check_and_known_error": "This kind missed its lab check for levels, sites and ionisation energies, and passed it for the type of doping. The levels were measured by tunnelling in Mo and W dichalcogenides on substrates, while these sheets are free, and are themselves uncertain by 0.1 to 0.35 eV. With spin–orbit shifts added, HSE06's one-electron levels missed 21 measured depths by 0.30 eV on average (14% of the gap, against a mark of 10%), mostly by being shallower, and ordered 87% of clearly different pairs rightly. Its charge transition levels missed 12 by 0.29 eV (15%), the screened hybrid's by 0.27 (14%), and both ordered only 55% rightly. HSE06 had the measured type of doping in 24 of 26 cases, and the site, shape or spin in 10 of 14, some of them measured on thicker crystals, and two hosts' ionisation energies missed by 3% on average. Before doubtful measurements were set aside those were 25 of 29, 10 of 15 and, for three hosts, 6%. No formation energy was checked against a measurement. In r²SCAN+rVV10, and mostly in Mo and W dichalcogenides, a cell about twice as large moved formation energies and levels by 0.02 eV on average (under 1% of the mean energy or gap), though a shallow carrier's can move by 0.2. In that functional VASP repeated 49 formation energies to 0.02 eV on average (0.7% of their mean size), and 99 levels to under 0.01 eV (0.3% of the gap). In 59 cases from across this kind, a search with three times the starts found an HSE06 state that was over 0.1 eV lower (4% of a typical gap) at 10 of 195 charges, by up to 0.85 eV, though at none in a Mo or W dichalcogenide.", "definitions": "A defect counts as named while its guests stay near their sites and no other atom leaves its own by most of a bond. Other defects of the same atoms, such as swaps, weren't searched in full. Charge transition levels are thermodynamic, between the lowest shapes and spins found at each charge, and include the weakly screened energy of charging a sheet in vacuum. Of the band gaps, only the screened hybrid's and G₀W₀'s have that energy too, so a level just beyond another method's edge (a negative depth) can be inside a free sheet's gap. The screened hybrid's depths can be a few tenths of an eV too large, as its gap is mostly wider than G₀W₀'s and lacks spin–orbit coupling. A substrate or a dielectric would narrow the gap, and make donors and acceptors shallower. A carrier spreads over the cell if its mean weight on the outer half of the atoms is over 60% of that on all. A charge that is only such a carrier isn't counted, and a method that doesn't hold a charge has no value for its levels. A defect that is positive at mid-gap acts as a donor, and one that is negative as an acceptor, while a neutral one may still be a deep trap. There two charges are given where a level lies within 0.1 eV, and a neutral defect's spread carrier counts as given up. The screening length is 2π times the in-plane polarisability. One-electron levels are Kohn–Sham eigenvalues above that method's valence band, aligned by the far atoms with no charge correction. They're among the ten bands on either side of the last filled one, less those that spread over the cell. Without spin or spin–orbit coupling each holds two electrons. HSE06's solid reservoirs have r²SCAN+rVV10's cells, which are scaled to its own minimum unless they hold layers, chains or molecules. In a limit that is rich in one of the host's elements, the monolayer sets the other's, and no further compound is considered. A method in which the monolayer is unstable against its elements has no such limits. Heights count from the bent sheet, and nearest atoms are in Å from the defect's middle, with z along the normal. Moments are Hirshfeld's. A small v is a vacancy.", "notes": ["In HSE06 the level to the charge +2 lies well inside the valence band, and isn't listed.", "In the screened hybrid the charge +1 is stable over less than 0.15 eV, which is within the method's error.", "In HSE06 the charge -2 is stable over less than 0.15 eV, which is within the method's error."], "host_values": {"lattice_constants_Å": {"HSE06": [3.512], "r²SCAN+rVV10": [3.54], "rev-vdW-DF2": [3.538]}, "bonds_in_HSE06_Å": {"Mo–Te": [2.7]}, "band_gap_eV": {"HSE06": 1.57, "screened hybrid": 1.9, "r²SCAN+rVV10": 1.17, "rev-vdW-DF2": 1.11, "r²SCAN+rVV10 with spin–orbit coupling": 1.04, "G₀W₀ from r²SCAN, on HSE06's structure": 1.67}, "valence_band_from_the_vacuum_eV": {"HSE06": -5.22, "screened hybrid": -5.4, "r²SCAN+rVV10": -5.08, "rev-vdW-DF2": -5.08, "r²SCAN+rVV10 with spin–orbit coupling": -4.95}, "static_screening_length_in_r²SCAN+rVV10_Å": 67.6, "carriers_trapped_by_the_perfect_sheet": {"about": "In the same cells and methods, the sheet with no defect was searched for a pair of holes or of electrons that traps itself, from joined atoms and broken bonds, and in HSE06 for a single carrier, from a few distortions. A positive depth means that they are lower trapped than in the band, and a negative one that the state is metastable. No barrier to trapping was calculated, and none of this was checked against a measurement.", "states": [{"carriers": "an electron", "structure_in_HSE06": "No bond is made or broken. The largest moment is 0.78 μB, on Mo.", "transition": "(0/-1)", "below_the_conduction_band_eV": {"HSE06": -0.06, "screened hybrid": 0.02}}, {"carriers": "two electrons", "structure_in_HSE06": "No bond is made or broken. The largest moment is 0.80 μB, on Mo.", "transition": "(0/-2)", "below_the_conduction_band_eV": {"HSE06": -0.33, "screened hybrid": -0.24}}]}, "formation_energy_eV_per_formula_unit": {"HSE06": -1.0, "r²SCAN+rVV10": -0.66, "rev-vdW-DF2": -0.53}}, "formation_energy_when_neutral_eV": {"from bcc Nb, N₂ gas, bcc Mo and solid Te (P3_121)": {"HSE06": 0.35, "r²SCAN+rVV10": -0.11, "rev-vdW-DF2": -0.12}, "on the two limits": "They are lower bounds, since a guest's own compounds with the host's elements may form first, which can raise them by several eV.", "Mo-rich, with Nb from bcc Nb and N from N₂ gas": {"HSE06": -0.15, "r²SCAN+rVV10": -0.44, "rev-vdW-DF2": -0.38}, "Te-rich, with Nb from bcc Nb and N from N₂ gas": {"HSE06": -0.65, "r²SCAN+rVV10": -0.77, "rev-vdW-DF2": -0.65}}, "energy_to_part_it_into_its_two_neutral_defects_eV": {"HSE06": 0.35, "r²SCAN+rVV10": 0.37, "rev-vdW-DF2": 0.39}, "charge_with_the_Fermi_level_at_mid_gap": {"HSE06": "-1", "screened hybrid": "0 or -1", "r²SCAN+rVV10": "0 or -1", "rev-vdW-DF2": "0 or -1"}, "charges_stable_within_the_gap": {"HSE06": [0, -1, -2], "screened hybrid": [1, 0, -1, -2]}, "charge_transition_levels": [{"transition": "(+1/0)", "from_the_vacuum_eV": {"HSE06": -5.29, "screened hybrid": -5.26}, "above_the_valence_band_eV": {"HSE06": -0.07, "screened hybrid": 0.14}, "below_the_conduction_band_eV": {"HSE06": 1.64, "screened hybrid": 1.76}}, {"transition": "(0/-1)", "from_the_vacuum_eV": {"HSE06": -4.55, "screened hybrid": -4.52, "r²SCAN+rVV10": -4.51, "rev-vdW-DF2": -4.51, "r²SCAN+rVV10 with spin–orbit coupling": -4.48}, "above_the_valence_band_eV": {"HSE06": 0.67, "screened hybrid": 0.88, "r²SCAN+rVV10": 0.57, "rev-vdW-DF2": 0.57, "r²SCAN+rVV10 with spin–orbit coupling": 0.46}, "below_the_conduction_band_eV": {"HSE06": 0.9, "screened hybrid": 1.03, "r²SCAN+rVV10": 0.6, "rev-vdW-DF2": 0.53, "r²SCAN+rVV10 with spin–orbit coupling": 0.57}}, {"transition": "(-1/-2)", "from_the_vacuum_eV": {"HSE06": -3.79, "screened hybrid": -3.78, "r²SCAN+rVV10": -3.79, "rev-vdW-DF2": -3.83, "r²SCAN+rVV10 with spin–orbit coupling": -3.77}, "above_the_valence_band_eV": {"HSE06": 1.43, "screened hybrid": 1.62, "r²SCAN+rVV10": 1.29, "rev-vdW-DF2": 1.25, "r²SCAN+rVV10 with spin–orbit coupling": 1.18}, "below_the_conduction_band_eV": {"HSE06": 0.14, "screened hybrid": 0.28, "r²SCAN+rVV10": -0.11, "rev-vdW-DF2": -0.14, "r²SCAN+rVV10 with spin–orbit coupling": -0.14}}], "agreement_of_the_methods": "HSE06, r²SCAN+rVV10 and rev-vdW-DF2 disagree on the sign of the formation energy from the elements, and span 0.47 eV, or 134% of the largest. HSE06, screened hybrid, r²SCAN+rVV10 and rev-vdW-DF2 agree on its charge at mid-gap, though a level lies close to there. From the vacuum, the 2 functionals' (+1/0) levels span 0.03 eV, or 2% of HSE06's gap. From the vacuum, the 4 functionals' (0/-1) levels span 0.04 eV, or 3% of HSE06's gap. From the vacuum, the 4 functionals' (-1/-2) levels span 0.05 eV, or 3% of HSE06's gap.", "states": [{"charge": 1, "method": "HSE06", "net_spin_μB": 1, "structure": "One Nb lies 0.24 Å sideways from a site of Mo, with 1 N at 2.01 Å, 5 Te at 2.80 (×4) and 2.84 Å and 6 Mo at 3.16 (×2), 3.56 (×2) and 3.77 (×2) Å. One N lies 1.05 Å inwards and 0.07 Å sideways from a site of Te, with 2 Mo at 1.96 Å and 1 Nb at 2.01 Å. The two sites are 2.71 Å apart. Of the host's atoms, these have drawn together: Mo–Mo from 3.51 to 3.09 Å. The Nb and the N are 2.01 Å apart.", "largest_moments_μB": ["Mo 0.41", "Mo 0.41", "Nb 0.09", "Mo 0.08", "Mo -0.06", "Mo -0.06"], "Bader_charges_e": ["Nb +1.45", "N -1.28"], "one_electron_levels_in_the_gap_eV": {"HSE06": ["0.48: up, empty, 48% on Mo, 36% on Te, 11% on N, 6% on Nb", "1.35: up, empty, 77% on Mo, 21% on Te", "0.32: down, empty, 59% on Mo, 30% on Te, 7% on Nb", "0.69: down, empty, 53% on Mo, 32% on Te, 8% on Nb, 7% on N"]}, "charge_correction_eV": 0.62, "nearest_atoms": ["Nb 0.00 -0.93 -0.11", "N 0.00 0.93 0.65", "Mo 1.54 1.82 -0.15", "Mo -1.55 1.82 -0.15", "Te -1.75 -2.14 1.72", "Te 1.74 -2.14 1.73", "Te -1.80 -2.21 -1.83", "Te 1.79 -2.21 -1.83", "Te 0.00 0.92 -2.25", "Te -3.38 0.87 1.68", "Te 3.38 0.87 1.68", "Te -1.71 3.84 1.69", "Te 1.71 3.84 1.68", "Mo 3.55 -1.18 -0.04", "Mo -3.55 -1.18 -0.04", "Mo -1.81 -4.25 -0.02", "Mo 1.80 -4.25 -0.02", "Mo 0.00 4.95 -0.07"]}, {"charge": 0, "method": "HSE06", "net_spin_μB": 0, "structure": "One Nb lies 0.21 Å sideways from a site of Mo, with 1 N at 2.00 Å, 5 Te at 2.79 (×4) and 2.85 Å and 6 Mo at 3.19 (×2), 3.55 (×2) and 3.70 (×2) Å. One N lies 1.07 Å inwards from a site of Te, with 2 Mo at 1.96 Å and 1 Nb at 2.00 Å. The two sites are 2.71 Å apart. Of the host's atoms, these have drawn together: Mo–Mo from 3.51 to 3.11 Å. The Nb and the N are 2.00 Å apart.", "Bader_charges_e": ["Nb +1.44", "N -1.27"], "one_electron_levels_in_the_gap_eV": {"HSE06": ["0.59: empty, 47% on Mo, 36% on Te, 11% on N, 6% on Nb"], "r²SCAN+rVV10 with spin–orbit coupling": ["0.24 (×2): empty"]}, "nearest_atoms": ["Nb 0.00 -0.93 -0.12", "N 0.00 0.93 0.62", "Mo 1.56 1.85 -0.16", "Mo -1.56 1.85 -0.16", "Te 1.75 -2.10 1.72", "Te -1.75 -2.10 1.72", "Te 1.80 -2.18 -1.84", "Te -1.80 -2.18 -1.84", "Te 0.00 0.96 -2.25", "Te -3.38 0.90 1.68", "Te 3.38 0.89 1.68", "Te -1.71 3.86 1.68", "Te 1.71 3.86 1.68", "Mo 1.75 -4.19 -0.02", "Mo -1.76 -4.19 -0.02", "Mo 3.55 -1.16 -0.05", "Mo -3.55 -1.15 -0.05", "Mo 0.00 4.97 -0.07"]}, {"charge": -1, "method": "HSE06", "net_spin_μB": 1, "structure": "One Nb lies 0.23 Å sideways from a site of Mo, with 1 N at 2.01 Å, 5 Te at 2.79 (×4) and 2.82 Å and 6 Mo at 3.15 (×2), 3.54 (×2) and 3.73 (×2) Å. One N lies 1.02 Å inwards and 0.05 Å sideways from a site of Te, with 2 Mo at 1.98 Å and 1 Nb at 2.01 Å. The two sites are 2.70 Å apart. Of the host's atoms, these have drawn together: Mo–Mo from 3.51 to 3.10 Å. The Nb and the N are 2.00 Å apart.", "largest_moments_μB": ["N 0.20", "Mo 0.17", "Mo 0.16", "Mo 0.14", "Mo 0.14", "Mo 0.10", "Mo 0.10"], "Bader_charges_e": ["Nb +1.44", "N -1.28"], "one_electron_levels_in_the_gap_eV": {"HSE06": ["0.24: up, filled, 48% on Mo, 35% on Te, 10% on N, 7% on Nb", "0.13: down, filled, 67% on Mo, 26% on Te, 6% on Nb", "0.82: down, empty, 47% on Mo, 36% on Te, 12% on N, 6% on Nb"], "r²SCAN+rVV10 with spin–orbit coupling": ["0.18: filled", "0.43: empty"]}, "charge_correction_eV": 0.66, "nearest_atoms": ["Nb 0.00 -0.92 -0.13", "N 0.00 0.92 0.66", "Mo -1.55 1.82 -0.17", "Mo 1.55 1.82 -0.16", "Te 1.73 -2.11 1.72", "Te -1.73 -2.11 1.72", "Te 1.78 -2.19 -1.86", "Te -1.78 -2.19 -1.86", "Te 0.00 0.93 -2.26", "Te -3.37 0.89 1.67", "Te 3.37 0.89 1.67", "Te -1.70 3.83 1.68", "Te 1.70 3.83 1.68", "Mo 1.75 -4.21 -0.03", "Mo -1.75 -4.21 -0.03", "Mo 3.53 -1.16 -0.06", "Mo -3.53 -1.16 -0.06", "Mo 0.00 4.95 -0.08"]}, {"charge": -2, "method": "HSE06", "net_spin_μB": 0, "structure": "One Nb lies 0.05 Å along the normal and 0.26 Å sideways from a site of Mo, with 1 N at 2.01 Å, 5 Te at 2.80 Å and 6 Mo at 3.11 (×2), 3.52 (×2) and 3.76 (×2) Å. One N lies 0.97 Å inwards and 0.06 Å sideways from a site of Te, with 2 Mo at 1.97 Å and 1 Nb at 2.01 Å. The two sites are 2.70 Å apart. Of the host's atoms, these have drawn together: Mo–Mo from 3.51 to 3.07 Å. The Nb and the N are 2.01 Å apart.", "Bader_charges_e": ["Nb +1.44", "N -1.30"], "one_electron_levels_in_the_gap_eV": {"HSE06": ["0.15: filled, 66% on Mo, 28% on Te, 5% on Nb", "0.47: filled, 48% on Mo, 35% on Te, 11% on N, 6% on Nb"], "r²SCAN+rVV10 with spin–orbit coupling": ["0.11 (×2): filled", "0.36 (×2): filled"]}, "charge_correction_eV": 2.63, "nearest_atoms": ["Nb 0.00 -0.91 -0.14", "N 0.00 0.91 0.71", "Mo 1.53 1.79 -0.16", "Mo -1.53 1.79 -0.16", "Te 1.71 -2.12 1.73", "Te -1.71 -2.12 1.73", "Te 1.76 -2.21 -1.86", "Te -1.76 -2.21 -1.86", "Te 0.00 0.91 -2.27", "Te 3.36 0.88 1.68", "Te -3.36 0.88 1.68", "Te -1.71 3.79 1.69", "Te 1.71 3.79 1.69", "Mo 3.51 -1.18 -0.06", "Mo -3.51 -1.18 -0.06", "Mo 1.75 -4.24 -0.03", "Mo -1.74 -4.24 -0.03", "Mo 0.00 4.92 -0.07"]}], "run_times": ["r²SCAN+rVV10 single point in our DFT code (36 atoms): 14 s on 4 vCPUs (AMD EPYC).", "r²SCAN+rVV10 rough relaxations of the search, up to eight in turn, in our DFT code, 13 runs (36 atoms): 97 to 1,684 s each on 4 vCPUs (AMD EPYC 9755).", "relaxations with a learned potential, and not DFT (36 atoms): 3 s on one shared H100.", "r²SCAN+rVV10 single point in our DFT code, 5 runs (108 atoms): 46 to 355 s each on 16 vCPUs (AMD EPYC, AMD EPYC 9755, Intel Xeon 6975P-C).", "r²SCAN+rVV10 relaxation in our DFT code, 6 runs (108 atoms): 164 to 593 s each on 16 vCPUs (AMD EPYC 9755, Intel Xeon 6975P-C).", "HSE06 single point in our DFT code (108 atoms): 408 s on 16 vCPUs (AMD EPYC).", "HSE06 relaxation in our DFT code, 5 runs (108 atoms): 19 to 39 s each on one H100.", "HSE06 search for a lower electronic state in our DFT code, 5 runs (108 atoms): 85 to 262 s each on one H100.", "screened hybrid single point in our DFT code (108 atoms): 43 s on one H200.", "screened hybrid single point with a search for a lower electronic state in our DFT code, 5 runs (108 atoms): 70 to 192 s each on one H100.", "rev-vdW-DF2 single point in our DFT code (108 atoms): 52 s on 16 vCPUs (AMD EPYC).", "rev-vdW-DF2 relaxation with a search for a lower electronic state in our DFT code, 5 runs (108 atoms): 143 to 681 s each on 16 vCPUs (AMD EPYC 9755, Intel Xeon 6975P-C).", "r²SCAN+rVV10 search for a lower electronic state in our DFT code, in which at least one calculation stopped for want of memory (108 atoms): 484 s on 16 vCPUs (AMD EPYC 9755).", "r²SCAN+rVV10 search for a lower electronic state in our DFT code (108 atoms): 31 s on one H100.", "r²SCAN+rVV10 spin–orbit single point in our DFT code (108 atoms): 17 s on one H100.", "r²SCAN+rVV10 spin–orbit single point with a search for a lower electronic state in our DFT code, 3 runs (108 atoms): 28 to 69 s each on one H100.", "r²SCAN+rVV10 search for a lower electronic state in our DFT code, 2 runs (108 atoms): 909 to 991 s each on 16 vCPUs (AMD EPYC 9755, Intel Xeon 6975P-C)."]}